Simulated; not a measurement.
{"formula": "TaMo2O6", "space_group": "P4_2nm", "property": "magnetic ground state among collinear orders", "method": {"name": "r²SCAN+U (U = 2.7 eV on Mo)", "program": "dft", "known_error": "On oxides and halides with a U in our tests, it told rightly whether a magnet has a net moment or is an antiferromagnet in 158 of 184, missed measured ordered moments by 0.3 μB on average, and gave an order to 10 of 11 that really have none."}, "notes": ["The moments are spins alone, and a site's is that within a sphere whose radius is about 0.4 of its atom's shortest bond. That holds only a third to three quarters of a 4d or 5d ion's spin.", "A label such as Mo1 counts that element's sites, in the structure's order.", "The values with spin–orbit coupling rest on a further run, with no atom moved and the spins started along c. All the others leave it out.", "The gap in r²SCAN+U may be too narrow, but a U on Mo or W can also open a gap in a crystal that is really a metal.", "With a U, an order of the d orbitals can distort a crystal far more than it really does."], "caution": "Some of these results are doubtful; see the notes after them.", "structure": {"cell": {"a": 4.763, "c": 9.396}, "sites": [["Ta", "2a", 0, 0, 0], ["Mo", "2a", 0, 0, 0.3331], ["Mo", "2a", 0, 0, 0.664], ["O", "4c", 0.1898, 0.1898, 0.1588], ["O", "4c", 0.2012, 0.2012, 0.8394], ["O", "4c", 0.2064, 0.2064, 0.4931]], "relaxed_in": "r²SCAN+U (U = 2.7 eV on Mo)", "starting_structure": "a calculated one from the Alexandria database"}, "values": {"magnetic_order": "antiferromagnetic", "kind_of_order_is_decided_in_this_method": true, "net_moment_μB_per_formula_unit": 0.0, "site_moments_μB": {"Mo1": [1.2, -1.2], "Mo2": [1.69, -1.69]}, "with_spin_orbit": {"sizes_of_spin_moments_μB": {"Mo": {"from": 1.2, "to": 1.69}}}, "without_it_on_the_same_k_points": {"sizes_of_spin_moments_μB": {"Mo": {"from": 1.2, "to": 1.69}}}, "list_of_orders": [{"order": "parallel spins", "energy_meV_per_magnetic_atom": 0}, {"order": "the ground state's order (spins opposed in all of the Mo1–Mo2 pairs at 3.17 Å, none at 3.70 Å and none of the Mo1–Mo1 pairs at 4.74 Å)", "energy_meV_per_magnetic_atom": 4.1}, {"order": "spins opposed in all of the Mo1–Mo2 pairs at 3.17 Å, half at 3.70 Å and all of the Mo1–Mo1 pairs at 4.74 Å", "energy_meV_per_magnetic_atom": 6.8}]}, "ground_state": {"method": "r²SCAN+U", "program": "dft", "energy_above_hull_meV_per_atom": 15}, "notes_on_the_results": {"notes": ["By their coarse meshes of k-points, the list's energies can be several meV off.", "The crystal's relaxation began in space group P4_2/mnm with 18 atoms in the primitive cell, and didn't keep that symmetry.", "Spins are opposed in all of the Mo1–Mo2 pairs at 3.11 Å and in none at 3.72 Å. The spins form (001) layers 1.6 to 3.1 Å apart, two up and two down.", "This is the lowest state found from 17 collinear starts. The list's distances and energies, per Mo, are from rougher runs with fewer k-points, on the structure relaxed from parallel spins. With the two compared states relaxed and with the full k-points, this state lies 6.7 meV per Mo below parallel spins. The list leaves out further states, from +16.1 up.", "The electrons with a U may settle in several states, and this is the lowest that a search found in this cell. The orbitals with a U have less symmetry than the starting structure, and the atoms were free to follow. A run that starts from free atoms' orbitals, with high parallel spins, ends instead in a metal. Before DFT's relaxation, which may have begun from a structure that a learned potential had relaxed, that lies 4 meV per atom above the lowest state that a search of the orbitals finds.", "A U works against bonds between atoms of Mo or W, and favours moments in their place: in our tests with r²SCAN, it removed the pairs of MoO₂'s measured structure, and took the real La₂Mo₂O₇ from 9 to 67 meV per atom above the hull. Here such atoms have moments and lie near enough to bond, so those moments, the structure and any gap may be false, and the crystal may seem more stable than it is."]}}